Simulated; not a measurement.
{"formula": "La6RhPd5", "space_group": "Immm", "property": "plasma frequency and Fermi velocity", "method": {"name": "r²SCAN", "program": "The DFT code and BoltzTraP2 26.3.1", "known_error": "In our tests on 28 metals, its plasma frequencies missed the measured ones by 13% in the median and were mostly too high, most of all in the magnets Fe and FeSn, at 1.7 and 2.6 times the measured."}, "notes": ["BoltzTraP2 interpolated the bands from 6084 irreducible k-points. The sums over the Fermi surface are at 300 K, without spin–orbit coupling. The plasma frequency is Drude's, unscreened. All electrons are taken to have one mean free path λ, which isn't calculated. Correlations that make electrons heavier are left out."], "structure": {"cell": {"a": 5.152, "b": 7.308, "c": 15.523}, "sites": [["La", "4g", 0, 0.2413, 0], ["La", "8l", 0, 0.2543, 0.3378], ["Rh", "2b", 0, 0.5, 0.5], ["Pd", "2c", 0.5, 0.5, 0], ["Pd", "4i", 0, 0, 0.1774], ["Pd", "4j", 0.5, 0, 0.3317]], "relaxed_in": "r²SCAN", "starting_structure": "a calculated one from the Alexandria database"}, "values": {"plasma_frequency_eV": 4.73, "rms_fermi_velocity_1e5_m_per_s": 5.43, "resistivity_times_mean_free_path_1e-16_ohm_m2": 12.6, "lowest_plasma_frequency_eV": 4.45, "highest_plasma_frequency_eV": 4.96, "resistivity_times_mean_free_path_along_best_axis_1e-16_ohm_m2": 11.6, "resistivity_times_mean_free_path_along_worst_axis_1e-16_ohm_m2": 13.9}, "ground_state": {"method": "r²SCAN", "program": "dft", "energy_above_hull_meV_per_atom": 78, "magnetic_order": "none"}, "notes_on_the_results": {"notes": ["The plasma frequency is 4.96 eV along b, 4.76 along a and 4.45 along c, with a root mean square of 4.73. On their own k-mesh, these sums have 0.71 states per eV and atom at the Fermi level.", "The resistivity times λ is 11.6 × 10⁻¹⁶ Ω m² along b, 12.4 along a and 13.9 along c, with a harmonic mean of 12.6."]}, "run_times": {"this_property": ["r²SCAN single point with band energies, 19 runs (12 atoms, 160 k-points): from 14 s (bands at 50 k-points) to 62 s (bands at 746 k-points) on 16 vCPUs, summing to 15 min.", "BoltzTraP2, band interpolation and Boltzmann transport, 5 runs (12 atoms): from 4 s (6 bands, 50 irreducible k-points) to 30 s (7 bands, 2,236 irreducible k-points) on 4 vCPUs (AMD EPYC), summing to 52 s.", "BoltzTraP2, band interpolation and Boltzmann transport (12 atoms, 7 bands, 6,084 irreducible k-points): 2.4 min on 32 vCPUs (AMD EPYC).", "Together these used 5.3 vCPU-hours."]}}